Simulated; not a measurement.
{"material": "amorphous Hf₀.₉Si₀.₁O₂ on Ge₇Sn", "family": "amorphous insulators on silicon, germanium and other cubic channels", "design": {"channel": "Ge7Sn", "host": "Hf", "guest": "Si", "share": 0.1, "nitrogen": 0}, "what": "one cell of amorphous Hf₀.₉Si₀.₁O₂", "formula": "Hf30O66Si3", "method": "Quenched from the melt with the learned potential PET-MAD, which also gave the vibrations, and relaxed with its cell in r²SCAN (our DFT code). The gap with vibrations is from one snapshot, so its difference from the gap at rest is noisy. A gap is at Γ. It passes over one filled level for every 20 anions, and up to as many empty ones that are spread over fewer than ten atoms. The optical permittivity is from r²SCAN in VASP.", "check_against_measurements": {"summary": "This method failed its check, against internal photoemission from one group on 12 channels and photoemission from seven groups on silicon. Between channels, a change in the insulator's conduction edge over the channel's valence edge was 0.68 eV off (root mean square), where 0.5 was allowed and predicting no change gives 0.70. A change of insulator was 0.69 eV off for electrons, against 0.64, and 0.87 for holes, against 0.92. Without silica, both were about twice as far off as predicting no change. Against internal photoemission, the conduction edges of insulators other than silica lay 0.5 eV too low on silicon, on average, and 0.5 eV too high on germanium. Barriers for holes were 0.7 eV too high on average, and Al₂O₃'s and HfO₂'s on silicon 0.9 to 2.3 eV too high. Nine of the alloy channels weren't compared, SiGe among them. The channel's gap, which the barrier for electrons subtracts, is unchecked, as are the density, the permittivity and the bonds.", "properties": {}}, "caveats": ["By our own rule, a cell is partly crystallised if its cations' strongest Bragg peak is over half a perfect crystal's. Glassy ones have 0.15 to 0.4 of it, and some lie between.", "The hybrid's gaps of these glasses can miss those of real films by about 2 eV either way. Silica's is 9.9 eV against a measured 8.9 (Afanas'ev and Stesmans, 2000)."], "quench_ps": 13.8, "partly_crystallised": false, "density_g_cm3": 7.802, "optical_permittivity_zz": 3.633, "gap_ev": {"r2scan": 4.929, "hse06": 6.031, "dielectric_dependent_pbe0": 7.033, "dielectric_dependent_pbe0_with_vibrations": 6.776}, "cations": {"Hf": {"anions_around": 6.133, "median_bond_angstrom": 2.09}, "Si": {"anions_around": 4.0, "median_bond_angstrom": 1.627}}, "largest_force_left_ev_angstrom": 0.046, "structure_from_learned_potential": {"lattice_angstrom": [[11.139, 0.0, 0.0], [0.0, 11.139, 0.0], [0.0, 0.0, 11.139]], "sites_fractional": [["O", 0.7815, 0.9527, 0.2506], ["Hf", 0.1952, 0.0774, 0.8879], ["Hf", 0.1586, 0.1368, 0.182], ["O", 0.4902, 0.6724, 0.3545], ["O", 0.1086, 0.3414, 0.4555], ["O", 0.7911, 0.2147, 0.7337], ["O", 0.8877, 0.4226, 0.3193], ["Hf", 0.3431, 0.1294, 0.4494], ["O", 0.5313, 0.3684, 0.6115], ["O", 0.463, 0.5208, 0.7484], ["Hf", 0.246, 0.4615, 0.4701], ["O", 0.8224, 0.3045, 0.1238], ["O", 0.6123, 0.6058, 0.1348], ["O", 0.2887, 0.7729, 0.2733], ["O", 0.2266, 0.3487, 0.7547], ["Hf", 0.1975, 0.9485, 0.6335], ["O", 0.4874, 0.7752, 0.5707], ["O", 0.8257, 0.8796, 0.8046], ["Hf", 0.9676, 0.2665, 0.3728], ["O", 0.7845, 0.3739, 0.5807], ["O", 0.2659, 0.5724, 0.8699], ["Hf", 0.1362, 0.2474, 0.622], ["O", 0.6263, 0.1244, 0.2458], ["O", 0.8791, 0.9835, 0.4536], ["Hf", 0.9552, 0.4274, 0.1217], ["O", 0.1126, 0.1044, 0.7304], ["O", 0.177, 0.0955, 0.5174], ["O", 0.0628, 0.6591, 0.7847], ["Hf", 0.4073, 0.3297, 0.7624], ["O", 0.779, 0.2207, 0.3896], ["Hf", 0.3444, 0.7478, 0.4496], ["Si", 0.5126, 0.5155, 0.6098], ["O", 0.3356, 0.1857, 0.8545], ["O", 0.188, 0.6301, 0.4202], ["O", 0.559, 0.9216, 0.7662], ["O", 0.9249, 0.5938, 0.5231], ["O", 0.238, 0.7726, 0.6017], ["Hf", 0.6757, 0.8346, 0.8797], ["O", 0.9437, 0.7754, 0.2019], ["O", 0.5093, 0.1663, 0.0192], ["O", 0.6351, 0.5742, 0.556], ["Hf", 0.8527, 0.9221, 0.6357], ["Hf", 0.1153, 0.4848, 0.8052], ["O", 0.3482, 0.9416, 0.4783], ["O", 0.5292, 0.352, 0.1564], ["Hf", 0.631, 0.9767, 0.1349], ["Hf", 0.6903, 0.2948, 0.2384], ["O", 0.3293, 0.9982, 0.9895], ["Hf", 0.1896, 0.739, 0.8933], ["Si", 0.4481, 0.2919, 0.0487], ["O", 0.0067, 0.1126, 0.2874], ["Hf", 0.7757, 0.6883, 0.162], ["O", 0.5948, 0.9129, 0.4182], ["O", 0.3194, 0.4482, 0.3013], ["Hf", 0.7909, 0.5094, 0.4504], ["O", 0.6366, 0.4369, 0.341], ["O", 0.0893, 0.5435, 0.2066], ["O", 0.1808, 0.9024, 0.8209], ["O", 0.9935, 0.3585, 0.728], ["O", 0.3637, 0.0121, 0.6981], ["Hf", 0.4483, 0.5943, 0.9283], ["Hf", 0.5017, 0.5277, 0.2429], ["O", 0.5971, 0.6755, 0.8816], ["Hf", 0.647, 0.2234, 0.6212], ["O", 0.7009, 0.0432, 0.5933], ["Hf", 0.6322, 0.7415, 0.4597], ["O", 0.4566, 0.387, 0.9318], ["Hf", 0.2292, 0.4415, 0.1409], ["Hf", 0.1139, 0.7145, 0.2504], ["O", 0.7512, 0.6608, 0.3449], ["Hf", 0.3173, 0.8632, 0.1149], ["Hf", 0.0702, 0.6871, 0.5705], ["Hf", 0.5103, 0.9542, 0.5952], ["O", 0.5222, 0.1314, 0.5017], ["O", 0.0866, 0.4375, 0.9902], ["O", 0.0558, 0.8093, 0.4007], ["O", 0.375, 0.5433, 0.0978], ["Hf", 0.9648, 0.9311, 0.301], ["O", 0.7543, 0.7947, 0.5788], ["O", 0.148, 0.952, 0.1966], ["Hf", 0.4726, 0.0566, 0.8722], ["O", 0.1513, 0.5233, 0.6199], ["O", 0.3072, 0.1453, 0.2842], ["O", 0.0874, 0.3115, 0.2123], ["O", 0.3964, 0.5496, 0.5276], ["Hf", 0.7158, 0.0455, 0.398], ["O", 0.0973, 0.1348, 0.0152], ["O", 0.1606, 0.7511, 0.0667], ["O", 0.4826, 0.8976, 0.1692], ["O", 0.3113, 0.288, 0.5521], ["O", 0.5381, 0.1913, 0.7572], ["O", 0.368, 0.7591, 0.963], ["O", 0.8616, 0.5661, 0.0754], ["Si", 0.8828, 0.2958, 0.6592], ["O", 0.6241, 0.994, 0.959], ["O", 0.9564, 0.216, 0.558], ["O", 0.7201, 0.8235, 0.061], ["O", 0.3054, 0.2855, 0.0877], ["O", 0.0249, 0.866, 0.6271]]}, "structure_after_r2scan": {"lattice_angstrom": [[10.863, -0.255, 0.115], [-0.255, 11.593, -0.028], [0.115, -0.028, 10.983]], "sites_fractional": [["O", 0.7992, 0.9693, 0.2417], ["Hf", 0.1867, 0.0675, 0.8918], ["Hf", 0.163, 0.1508, 0.1842], ["O", 0.4789, 0.6675, 0.3571], ["O", 0.1249, 0.3326, 0.4656], ["O", 0.7827, 0.2289, 0.7322], ["O", 0.8903, 0.417, 0.321], ["Hf", 0.3475, 0.1207, 0.4526], ["O", 0.5516, 0.3639, 0.6091], ["O", 0.4771, 0.5094, 0.7521], ["Hf", 0.2389, 0.4757, 0.4703], ["O", 0.8079, 0.3082, 0.1239], ["O", 0.603, 0.6028, 0.123], ["O", 0.2818, 0.7713, 0.2609], ["O", 0.2331, 0.3596, 0.7485], ["Hf", 0.1903, 0.9447, 0.6331], ["O", 0.4789, 0.7779, 0.5657], ["O", 0.8258, 0.8956, 0.8121], ["Hf", 0.9703, 0.2698, 0.3809], ["O", 0.8133, 0.3858, 0.5738], ["O", 0.2718, 0.5806, 0.8643], ["Hf", 0.1445, 0.2339, 0.6309], ["O", 0.6296, 0.1197, 0.2441], ["O", 0.8865, 0.9795, 0.4547], ["Hf", 0.9459, 0.4289, 0.1259], ["O", 0.1034, 0.0926, 0.7341], ["O", 0.1738, 0.0852, 0.5185], ["O", 0.0612, 0.6541, 0.7876], ["Hf", 0.411, 0.3193, 0.7558], ["O", 0.7688, 0.2218, 0.4051], ["Hf", 0.3366, 0.764, 0.4381], ["Si", 0.523, 0.5019, 0.6118], ["O", 0.3245, 0.1806, 0.8458], ["O", 0.1877, 0.6339, 0.422], ["O", 0.5543, 0.9248, 0.7681], ["O", 0.9247, 0.6131, 0.5], ["O", 0.2352, 0.7768, 0.5998], ["Hf", 0.669, 0.8438, 0.881], ["O", 0.9379, 0.7784, 0.2087], ["O", 0.5058, 0.1774, 0.0093], ["O", 0.641, 0.5748, 0.5556], ["Hf", 0.8496, 0.9237, 0.6365], ["Hf", 0.1208, 0.4854, 0.8053], ["O", 0.3511, 0.9406, 0.4662], ["O", 0.523, 0.351, 0.1598], ["Hf", 0.6383, 0.9741, 0.1381], ["Hf", 0.6775, 0.2898, 0.2439], ["O", 0.3299, 0.998, 0.9822], ["Hf", 0.1927, 0.7397, 0.8927], ["Si", 0.4441, 0.2944, 0.046], ["O", 0.012, 0.1212, 0.3], ["Hf", 0.7699, 0.6875, 0.1553], ["O", 0.6093, 0.9038, 0.4129], ["O", 0.3152, 0.4515, 0.3007], ["Hf", 0.7912, 0.5108, 0.4445], ["O", 0.6342, 0.4368, 0.3408], ["O", 0.0871, 0.5411, 0.2096], ["O", 0.1759, 0.8968, 0.822], ["O", 0.0017, 0.3519, 0.7392], ["O", 0.363, 0.008, 0.6888], ["Hf", 0.453, 0.5925, 0.929], ["Hf", 0.497, 0.5247, 0.2468], ["O", 0.5989, 0.6845, 0.8742], ["Hf", 0.6531, 0.2198, 0.6059], ["O", 0.7055, 0.0405, 0.5951], ["Hf", 0.6297, 0.7373, 0.4621], ["O", 0.4522, 0.3857, 0.9308], ["Hf", 0.2231, 0.4394, 0.1387], ["Hf", 0.1032, 0.7091, 0.249], ["O", 0.7408, 0.6573, 0.3366], ["Hf", 0.3149, 0.8704, 0.1119], ["Hf", 0.067, 0.6867, 0.5845], ["Hf", 0.5146, 0.9502, 0.5928], ["O", 0.5335, 0.1179, 0.4911], ["O", 0.0854, 0.4385, 0.9923], ["O", 0.0743, 0.821, 0.3945], ["O", 0.3722, 0.54, 0.0966], ["Hf", 0.9813, 0.9364, 0.299], ["O", 0.7412, 0.7979, 0.5915], ["O", 0.1552, 0.9692, 0.1946], ["Hf", 0.4742, 0.0631, 0.8689], ["O", 0.1389, 0.5277, 0.6201], ["O", 0.3119, 0.1601, 0.2904], ["O", 0.0821, 0.3151, 0.2149], ["O", 0.402, 0.5167, 0.5321], ["Hf", 0.7247, 0.0436, 0.3955], ["O", 0.0927, 0.1328, 0.0198], ["O", 0.1473, 0.7574, 0.0647], ["O", 0.4776, 0.907, 0.1777], ["O", 0.3291, 0.2536, 0.5772], ["O", 0.5366, 0.1851, 0.744], ["O", 0.3702, 0.7595, 0.9686], ["O", 0.8612, 0.5653, 0.0815], ["Si", 0.8892, 0.3014, 0.6616], ["O", 0.6207, 0.999, 0.9643], ["O", 0.9586, 0.2136, 0.5651], ["O", 0.713, 0.8239, 0.0642], ["O", 0.2971, 0.2852, 0.0894], ["O", 0.017, 0.8559, 0.6311]]}, "run_times": ["r²SCAN and HSE06 on the channel's crystal in our DFT code (8 atoms): 55 s on 16 vCPUs (Intel Xeon).", "melt, quench and vibrations of the glass with PET-MAD, 6 runs (99 atoms): 1,576 to 2,757 s each on 4 vCPUs (AMD EPYC).", "r²SCAN relaxation of the glass in our DFT code, 6 runs (99 atoms): 158 to 299 s each on 16 vCPUs (AMD EPYC, Intel Xeon).", "levels of the glass in our DFT code, once with HSE06 and twice with dielectric-dependent PBE0, 6 runs (99 atoms): 419 to 753 s each on 16 vCPUs (AMD EPYC, Intel Xeon).", "melt and quench of the insulator on the channel with PET-MAD, 10 runs (233 atoms): 817 to 1,363 s each on 16 vCPUs (AMD EPYC, Intel Xeon).", "r²SCAN relaxation of the stack in our DFT code, 10 runs (233 atoms): 381 to 1,244 s each on 16 vCPUs (AMD EPYC, Intel Xeon)."]}